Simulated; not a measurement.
{"formula": "Pu2Al3Ge", "space_group": "R-3m", "property": "electric field gradients and quadrupole couplings", "method": {"name": "r²SCAN", "program": "dft", "known_error": "In our tests on 74 crystals, none a known magnet or with a U, 83 quadrupole couplings lay typically 10% from the measured ones, but small ones can be far off, and in four salts with nearly degenerate d orbitals Fe's Mössbauer splittings were mostly 1.6 to 3 times too large."}, "notes": ["The gradients are for atoms at rest. Vzz is the tensor's principal value of largest size. A coupling is the size of eQVzz/h, for the isotope's tabulated quadrupole moment Q (Stone, IAEA, INDC(NDS)-0833, 2021).", "Spin–orbit coupling is left out, which can move the gradients at and beside Pu. In our tests it moved some heavy elements' by next to nothing, and Bi's in Bi₂Se₃ by over half.", "The remaining notes are on the crystal's structure and ground state.", "A partly filled 5f shell has several states in r²SCAN, and a calculation can end in one that is up to 0.1 eV per atom above the lowest, with another gap and another ranking of the magnetic orders. In our tests, r²SCAN's volumes for metals with moments on plutonium ran from 6% too small to 10% too large.", "The ground state's moments on plutonium are the spins alone, without the orbital moments that spin–orbit coupling brings. The real moments on plutonium, and their order, may be quite different, and in many such metals they vanish.", "DFT can miss strong correlation in the 5f bands of plutonium, so the real states at the Fermi level may be quite different.", "r²SCAN can give a metal moments that are too large, or that the real one lacks, and can choose the wrong order."], "caution": "Some of these results are doubtful; see the notes after them.", "structure": {"cell": {"a": 5.489, "c": 13.632}, "sites": [["Pu", "6c", 0, 0, 0.3767], ["Al", "9d", 0.5, 0, 0.5], ["Ge", "3a", 0, 0, 0]], "relaxed_in": "r²SCAN", "starting_structure": "a calculated one from the Alexandria database"}, "values": {"sites": {"Pu": {"Vzz_1e21_V_per_m2": null}, "Al": {"Vzz_1e21_V_per_m2": 1.96, "asymmetry": 0.62, "Vzz_axis": "towards a neighbouring Ge", "isotope": "27Al", "quadrupole_coupling_size_MHz": 6.94, "highest_NQR_line_MHz": 1.96}, "Ge": {"Vzz_1e21_V_per_m2": 5.52, "asymmetry": 0.2, "isotope": "73Ge", "quadrupole_coupling_size_MHz": 26.1, "highest_NQR_line_MHz": 4.34}}}, "ground_state": {"method": "r²SCAN", "program": "dft", "energy_above_hull_meV_per_atom": 0, "magnetic_order": "antiferromagnetic"}, "notes_on_the_results": {"notes": ["In 10²¹ V/m², Vzz comes out as +5.55 (asymmetry 0.83) at Pu. That isn't given as a value, since the f shell may be partly filled, and this calculation can't be relied on for which of its orbitals are filled.", "By Löwdin's projections, Al's p orbital along the axis of Vzz holds 0.58 electrons, and the two across it 0.70 each on average. These counts move charge from anions to cations, so they compare only between sites with like neighbours, and to about 0.03 electron. In our tests an imbalance of under 0.2 electron followed the gradient poorly.", "At Ge, a coarser mesh of k-points may change the gradient by up to a quarter, or by 0.04 × 10²¹ V/m² where it is small.", "The gradients are those of the magnetic state, whose order, uneven filling of the orbitals or slight distortion can give a site a gradient or an asymmetry that the structure's symmetry forbids. Where it makes a site's atoms differ, the largest is given. Vzz runs from +1.68 to +1.96 at Al. An NQR line leaves out the hyperfine field of that order, which would split it.", "Where the asymmetry is near 1, Vzz's sign and axis say little.", "The remaining notes are on the crystal's structure and ground state.", "In its magnetic order, a distortion strains the crystal by up to 0.6% and shifts atoms by up to 0.01 Å, which is averaged out in the structure that is given."]}, "run_times": {"this_property": ["r²SCAN single point with electric field gradients, 2 runs (12 atoms, spin-polarised): 2.0 min (392 k-points) and 4.1 min (768 k-points) on 16 vCPUs (Intel Xeon).", "r²SCAN single point (12 atoms, 392 k-points, spin-polarised): 2.1 min on 16 vCPUs (Intel Xeon).", "Together these used 2.2 vCPU-hours."]}}